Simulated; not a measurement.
{"formula": "Ba2FeTeO6", "space_group": "C2/m", "property": "Bader charges", "method": {"name": "r²SCAN+U (U = 2.5 eV on Fe), with Bader's analysis of the density", "program": "our DFT code", "known_error": "In our tests on over 100 crystals, our DFT code's and VASP's mean charges of an element differed by 0.01 e in the median, and by about 0.3 e at most, in perchlorates, where our DFT code's match a calculation with all the electrons."}, "notes": ["Sites are numbered by element in the order of the structure's list, and are given only where an element's atoms differ by 0.05 e or more.", "A Bader charge is not an oxidation state: in a salt it's usually smaller, and in an alloy it also counts how the atoms share the space.", "Our own script averages the atoms' charges, and gives any maximum of the density on a bond between two like atoms of a non-metal or metalloid to those atoms.", "The values leave out spin–orbit coupling.", "The remaining notes are on the crystal's structure and ground state.", "In our tests on oxides, the gap in r²SCAN with a U missed measured ones by 0.5 eV on average, and was about as often too wide as too narrow.", "r²SCAN+U can choose the wrong magnetic order, or give one to a crystal that really has none.", "With a U, an order of the d orbitals can distort a crystal far more than it really does."], "structure": {"cell": {"a": 10.162, "b": 5.891, "c": 10.12, "beta": 108.84}, "sites": [["Ba", "4i", 0.1277, 0, 0.386], ["Ba", "4i", 0.2867, 0, 0.8457], ["Fe", "4i", 0.4003, 0, 0.2103], ["Te", "2a", 0, 0, 0], ["Te", "2d", 0, 0.5, 0.5], ["O", "4i", 0.1833, 0, 0.1348], ["O", "4i", 0.3867, 0, 0.6218], ["O", "8j", 0.0557, 0.2316, 0.893], ["O", "8j", 0.1158, 0.2713, 0.6197]], "relaxed_in": "r²SCAN+U (U = 2.5 eV on Fe)", "starting_structure": "a calculated one from the Alexandria database"}, "values": {"mean_charges_e": {"Ba": 1.62, "Fe": 1.46, "Te": 3.37, "O": -1.35}, "charges_of_unlike_sites_e": {"Te1": 3.42, "Te2": 3.33}, "mean_basin_volumes_Å3": {"Ba": 22.7, "Fe": 9.3, "Te": 8.3, "O": 13.4}}, "ground_state": {"method": "r²SCAN+U", "program": "our DFT code", "energy_above_hull_meV_per_atom": 37, "magnetic_order": "antiferromagnetic"}, "notes_on_the_results": {"notes": ["The remaining notes are on the crystal's structure and ground state.", "The crystal's relaxation began in space group R-3m with 20 atoms in the primitive cell, and didn't keep that symmetry."]}, "run_times": {"this_property": ["Our DFT code, r²SCAN+U single point with Bader charges (40 atoms, 96 k-points, spin-polarised): 3.0 min on 16 vCPUs (AMD EPYC)."]}}